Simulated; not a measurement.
{"formula": "Ca2ZrTiO6", "space_group": "P2_1/c", "property": "electronic permittivity and Born charges", "method": {"name": "HSE06 perturbation theory, with the ions held, on the structure from r²SCAN", "program": "dft", "known_error": "In our tests of HSE06 on 19 crystals without moments, the electronic permittivity was typically 2% from the measured one, and at worst 35% too low."}, "notes": ["The indices and the reflectance, at normal incidence, hold well below the gap and above the vibrations, and the polarisability is by Clausius and Mossotti's relation. A single permittivity is a mean over directions, and the single index and the reflectance follow from the mean electronic permittivity. The principal indices are listed lowest first, and the birefringence is their spread.", "Tensors have x along a and y in the plane of a and b, and a Born tensor is that of the atom at its site's listed position, with a row for each direction of the field. An element's sites are numbered in the structure's order.", "The structure's stability wasn't tested in HSE06.", "The remaining notes are on the crystal's structure and ground state.", "In a wide-gap oxide of Ti, V, Nb, Ta, Mo or W, the gap in r²SCAN is typically 0 to 15% below the measured edge of absorption, by our tests."], "values": {"electronic_permittivity": 4.46, "refractive_index": 2.11, "principal_refractive_indices": [2.107, 2.109, 2.119], "birefringence": 0.012, "reflectance_below_the_gap": 0.128, "electronic_polarisability_Å3_per_formula_unit": 15.4, "electronic_permittivity_tensor": [[4.45, 0, 0], [0, 4.49, 0], [0, 0, 4.44]], "born_charges_e": [{"site": "Ca", "mean": 2.4, "tensor": [[2.44, -0.12, -0.02], [-0.17, 2.39, 0.03], [0.01, 0.04, 2.36]]}, {"site": "Zr", "mean": 6.03, "tensor": [[5.98, -0.52, 0.75], [0.38, 6.09, 0.08], [-0.56, 0.26, 6.02]]}, {"site": "Ti", "mean": 6.12, "tensor": [[6.07, -0.43, -0.63], [0.33, 6.19, -0.09], [0.48, -0.23, 6.1]]}, {"site": "O1", "mean": -2.83, "tensor": [[-2.0, 0, -0.12], [-0.14, -1.77, 0.04], [-0.09, 0.02, -4.71]]}, {"site": "O2", "mean": -2.83, "tensor": [[-3.3, 1.42, 0.05], [1.44, -3.32, 0.05], [0.07, 0.04, -1.85]]}, {"site": "O3", "mean": -2.82, "tensor": [[-3.16, -1.38, 0.03], [-1.44, -3.44, 0.13], [0.05, 0.16, -1.86]]}]}, "structure": {"cell": {"a": 5.47, "b": 5.62, "c": 9.523, "beta": 124.81}, "sites": [["Ca", "4e", 0.2623, 0.0491, 0.7501], ["Zr", "2a", 0, 0, 0], ["Ti", "2d", 0.5, 0, 0.5], ["O", "4e", 0.1645, 0.0303, 0.2582], ["O", "4e", 0.2601, 0.6975, 0.0487], ["O", "4e", 0.3556, 0.2119, 0.0503]], "relaxed_in": "r²SCAN", "starting_structure": "a calculated one from the Alexandria database"}, "ground_state": {"method": "r²SCAN", "program": "dft", "energy_above_hull_meV_per_atom": 13, "magnetic_order": "none"}, "run_times": {"this_property": ["HSE06 single point (20 atoms, 12 k-points): 14 s on 16 vCPUs (AMD EPYC).", "HSE06 DFPT permittivity and Born charges with their ground state (20 atoms, 12 k-points, further k-points of its own for the field's response): 61 s on 16 vCPUs (AMD EPYC).", "Together these used 20 vCPU-minutes."]}}